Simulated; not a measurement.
{"formula": "NiFeV4O12", "space_group": "C2", "property": "a calculation that gave no result", "of": {"calculation": "a search for hops corrected in HSE06", "settings": {"ion": "Fe", "by": "vacancy", "directions": 1}}, "method": {"name": "a search for hops corrected in HSE06, for the crystal as relaxed in r²SCAN+U (U = 2.4 eV on Ni, 2.5 eV on Fe and 1 eV on V)", "program": "dft"}, "notes": ["The remaining notes are on the crystal's structure and ground state.", "In our tests on oxides, the gap in r²SCAN with a U missed measured ones by 0.5 eV on average, and was about as often too wide as too narrow.", "r²SCAN+U can choose the wrong magnetic order, or give one to a crystal that really has none."], "caution": "The crystal's structure or ground state is in some doubt; see the notes after the results.", "structure": {"cell": {"a": 9.927, "b": 8.966, "c": 5.78, "beta": 110.76}, "sites": [["Ni", "2a", 0, -0.0004, 0], ["Fe", "2b", 0, 0.1682, 0.5], ["V", "4c", 0.2022, 0.6761, 0.9904], ["V", "4c", 0.2038, 0.4942, 0.4945], ["O", "4c", 0.1143, 0.0039, 0.3844], ["O", "4c", 0.1168, 0.1648, 0.9008], ["O", "4c", 0.1368, 0.5935, 0.6939], ["O", "4c", 0.141, 0.5755, 0.1974], ["O", "4c", 0.1458, 0.8497, 0.9731], ["O", "4c", 0.1467, 0.3208, 0.4738]], "relaxed_in": "r²SCAN+U (U = 2.4 eV on Ni, 2.5 eV on Fe and 1 eV on V)", "starting_structure": "a calculated one from the Materials Project"}, "ground_state": {"method": "r²SCAN+U", "program": "dft", "energy_above_hull_meV_per_atom": 16, "magnetic_order": "ferromagnetic", "kind_of_order_is_decided_in_this_method": false}, "notes_on_the_results": {"notes": ["No barrier is given for Fe by vacancies, since in the vacancy's supercell, atoms over 4.5 Å from the vacancy ended with their orbitals filled otherwise than in the perfect crystal. The search ran in the learned potential PET-OMat, in a supercell of 54 atoms that repeats every 9.0 Å, with the crystal's lattice held. The vacancy is made by removing Fe²⁺, against a uniform background charge. The lattice is r²SCAN+U's, and HSE06's own could give another barrier. r²SCAN+U by the DFT code ran first, and put the saddle that seems to limit the path at 1.74 eV, with no correction for the cell's size. That isn't HSE06's value. Energies are counted from the vacancy's lowest form, and the potential's values, in the same supercell, are in brackets. Those values and all of the potential's other figures below come from structures that the potential relaxed and DFT didn't. The hop calculated in HSE06 is one of 5.78 Å along c, with its saddle at 2.88 eV (2.29). DFT's steps broke off before they had settled the saddle at 2.88 eV, so that energy is only the last step's, and is no result. The potential's own energies, on structures that it relaxed and DFT didn't, give 2.29 eV in this supercell. Taken as they stand, DFT's give a path along c at 2.88 eV. That figure comes from a run that broke down, so it is no result. The potential's own figures are also in doubt, since the top of a hop that may decide the barrier changes from 2.29 to 1.44 eV between supercells of 54 and 324 atoms. Within one search, any second potential only recalculates the energies, with no atom moved, and its figures aren't given here.", "The remaining notes are on the crystal's structure and ground state.", "The magnetic order is undecided, since the lowest states are too close to rank with confidence.", "The gap depends on the order: in r²SCAN+U and on the same k-points, another state, with opposed spins and no net moment, has a gap that is 0.06 eV wider."]}, "run_times": {"this_calculation": ["HSE06 single point, 15 runs (spin-polarised): from 47 s (18 atoms, 18 k-points) to 1.8 min (53 atoms, 1 k-point, charged cell) on 16 vCPUs, summing to 18 min.", "r²SCAN+U single point, 10 runs (spin-polarised): from 21 s (18 atoms, 18 k-points) to 2.2 min (53 atoms, 1 k-point, charged cell) on 4 vCPUs (Intel Xeon), summing to 16 min.", "The learned potential PET-OMat, relaxations and nudged elastic bands for a vacancy's hops, then single points of the smaller cell in MACE-MPA-0 (53 atoms, at least 1 path, minima and saddles relaxed again with 323 atoms): 6.5 min on 16 vCPUs (Intel Xeon).", "The learned potential PET-OMat, finite-difference Hessian to precondition DFT's steps, 2 runs (53 atoms): 45 to 47 s each on 4 vCPUs (AMD EPYC).", "Together these used 7.8 vCPU-hours."]}}